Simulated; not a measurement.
{"formula": "Sr8As5Cl", "space_group": "I-4", "property": "Bader charges", "method": {"name": "r²SCAN+rVV10, with Bader's analysis of the density", "program": "our DFT code", "known_error": "In our tests on over 100 crystals, our DFT code's and VASP's mean charges of an element differed by 0.01 e in the median, and by about 0.3 e at most, in perchlorates, where our DFT code's match a calculation with all the electrons."}, "notes": ["A Bader charge is not an oxidation state: in a salt it's usually smaller, and in an alloy it also counts how the atoms share the space.", "Our own script averages the atoms' charges, and gives any maximum of the density on a bond between two like atoms of a non-metal or metalloid to those atoms.", "The remaining notes are on the crystal's structure and ground state.", "The gap in r²SCAN+rVV10 is typically 20 to 30% too narrow, by our tests."], "structure": {"cell": {"a": 9.406, "c": 9.428}, "sites": [["Sr", "8g", 0.0702, 0.1744, 0.3055], ["Sr", "8g", 0.0713, 0.3116, 0.9307], ["As", "2a", 0, 0, 0], ["As", "8g", 0.1319, 0.2488, 0.6189], ["Cl", "2c", 0, 0.5, 0.25]], "relaxed_in": "r²SCAN+rVV10", "starting_structure": "a calculated one from the Alexandria database"}, "values": {"mean_charges_e": {"Sr": 1.39, "As": -2.03, "Cl": -0.93}, "mean_basin_volumes_Å3": {"Sr": 20.7, "As": 43.5, "Cl": 34.0}}, "ground_state": {"method": "r²SCAN+rVV10", "program": "our DFT code", "energy_above_hull_meV_per_atom": 0, "magnetic_order": "none"}, "run_times": {"this_property": ["Our DFT code, r²SCAN+rVV10 single point with Bader charges (14 atoms, 96 k-points): 1.7 min on 4 vCPUs (Intel Xeon)."]}}